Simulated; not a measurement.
{"formula": "Ag3BiF8", "space_group": "P2", "property": "relaxed structure and formation energy", "method": {"name": "r²SCAN", "program": "dft", "known_error": "On oxides and halides in our tests, it missed measured formation enthalpies by 0.07 eV per atom and volumes by 1% on average. Its competing phases and elements may have used any of our builds. Put on one zero, their energies agreed within 0.13 meV per atom in nine of ten, but about one magnetic run in fifty ended in another state."}, "notes": ["DFT took every step of the relaxation. No distortion of lower symmetry was looked for, except any that an order of spins or orbitals brings, so the crystal may be unstable against one.", "The values with spin–orbit coupling rest on a further run, with no atom moved and the spins started along c. All the others leave it out. In our tests on four compounds of Pb, formation energies lay 0.12 eV per atom below measured enthalpies on average without the coupling, and 0.03 below with it.", "The hull is built from a list of measured and predicted phases of these elements, in the same method. Most of those were relaxed by a learned potential and then loosely by DFT, which in a few left the potential's cell as it was.", "In our tests the cohesive energies of 22 transition metals missed by 0.4 eV per atom on average, and a compound carries its elements' errors in proportion.", "Without spin–orbit coupling, which lowers free atoms of Tl, Pb, Bi and Po, the cohesive energy is too high.", "A label such as Ag1 counts that element's sites, in the structure's order.", "The formation energy is relative to fcc Ag, rhombohedral Bi and F₂ molecules.", "Our list of phases has no other structure of this formula, so none was compared.", "Without a U, r²SCAN can turn an insulating oxide or halide with moments into a metal.", "r²SCAN can give a metal moments that are too large, or that the real one lacks, and can choose the wrong order."], "caution": "Some of these results are doubtful; see the notes after them.", "values": {"formation_energy_eV_per_atom": -1.611, "energy_above_hull_meV_per_atom": 123, "cohesive_energy_eV_per_atom": 3.1, "band_gap_eV": 0.0, "states_at_fermi_level_per_eV_per_atom": 0.06, "unenhanced_sommerfeld_coefficient_mJ_per_K2_per_mol_of_atoms": 0.13, "density_g_per_cm3": 5.11, "volume_Å3_per_atom": 18.55, "magnetic_order": "ferromagnetic", "kind_of_order_is_decided_in_this_method": true, "net_moment_μB_per_formula_unit": 2.0, "formation_energy_with_spin_orbit_eV_per_atom": -1.564, "band_gap_with_spin_orbit_eV": 0.0, "states_at_fermi_level_with_spin_orbit_per_eV_per_atom": 0.06, "dimensions_of_bonding": 3, "is_polar": true, "nearest_neighbours_Å": {"Ag–F": 2.11, "Bi–F": 2.16}, "neighbours": {"Ag1": "6 F (2 at 2.18, 2 at 2.46 and 2 at 2.58 Å, the nearest two 180° apart)", "Ag2": "6 F (2 at 2.11, 2 at 2.33 and 2 at 2.35 Å)", "Ag3": "6 F (2 at 2.15, 2 at 2.17 and 2 at 2.62 Å)", "Bi": "6 F (2 at 2.16, 2 at 2.29 and 2 at 2.36 Å)", "F1": "2 Ag at 2.18 and 2.35 Å and 1 Bi at 2.36 Å", "F2": "3 Ag (1 at 2.11, 1 at 2.15 and 1 at 2.46 Å, the nearest two 112° apart)", "F3": "2 Ag at 2.17 and 2.58 Å and 1 Bi at 2.29 Å", "F4": "1 Bi at 2.16 Å and 2 Ag at 2.33 and 2.62 Å"}, "shortest_distances_of_other_pairs_Å": {"Ag–Bi": 3.49, "Ag–Ag": 3.55}, "lowest_mixture_of_other_formulas": [{"formula": "AgF2", "space_group": "Pbca", "share_of_atoms": 0.406, "formation_energy_eV_per_atom": -1.328, "structure_is_from": "the Materials Project"}, {"formula": "AgBi4F13", "space_group": "I-4", "share_of_atoms": 0.375, "formation_energy_eV_per_atom": -2.462, "structure_is_by_analogy": true}, {"formula": "Ag3F4", "space_group": "I-42d", "share_of_atoms": 0.219, "formation_energy_eV_per_atom": -1.241, "structure_is_by_analogy": true}], "energy_above_that_mixture_meV_per_atom": 123}, "structure": {"cell": {"a": 5.564, "b": 7.062, "c": 6.303, "beta": 116}, "sites": [["Ag", "1a", 0, 0, 0], ["Ag", "1b", 0, 0.2503, 0.5], ["Ag", "1c", 0.5, 0.4784, 0], ["Bi", "1b", 0, 0.7447, 0.5], ["F", "2e", 0.1918, 0.9987, 0.3849], ["F", "2e", 0.2078, 0.2547, 0.8721], ["F", "2e", 0.2092, 0.7069, 0.9006], ["F", "2e", 0.2695, 0.5131, 0.5404]], "relaxed_in": "r²SCAN", "before_relaxation": {"source": "a calculated one from the Alexandria database", "space_group": "C222", "cell": {"a": 5.668, "b": 11.389, "c": 7.086}, "sites": [["Ag", "2a", 0, 0, 0], ["Ag", "4k", 0.25, 0.25, 0.757], ["Bi", "2d", 0, 0, 0.5], ["F", "4g", 0, 0.1886, 0], ["F", "4h", 0, 0.2037, 0.5], ["F", "8l", 0.2492, 0.459, 0.7402]]}}, "notes_on_the_results": {"notes": ["The states at the Fermi level are averaged over about 0.1 eV. Its bands overlap so little that this average may be what gives it most of them, so they and the Sommerfeld coefficient are only rough.", "The crystal's relaxation began in space group C222 with 12 atoms in the primitive cell, and didn't keep that symmetry.", "Through their 6 F, Ag1 and Ag3 each share edges with 2 Ag and 2 Bi, and corners with 4 Ag (Ag–F–Ag 143 to 152°). Through its 6 F, Ag2 shares edges with 4 Ag and 2 Bi. Through its 6 F, Bi shares edges with 6 Ag.", "Started from a learned potential's guess instead, DFT relaxes the crystal into another form, which isn't clearly lower.", "Any gap is under 0.05 eV, as the valence and conduction bands touch or nearly do. They are at most 0.02 eV apart.", "With spin–orbit coupling any gap is at most 0.02 eV."]}, "run_times": {"relaxation_and_ground_state": ["The learned potential PET-MAD, first guess at the structure, which DFT may not use (12 atoms): 20 s on 4 vCPUs (AMD EPYC).", "r²SCAN single point, 16 runs: from 17 s (12 atoms, 48 k-points, spin-polarised) to 44 s (12 atoms, 144 k-points, spin-polarised, light settings) on 4 vCPUs (AMD EPYC), summing to 7.5 min.", "r²SCAN single point, 40 runs (spin-polarised): from 12 s (12 atoms, 144 k-points, light settings) to 96 s (24 atoms, 240 k-points) on 16 vCPUs (AMD EPYC), summing to 21 min.", "r²SCAN relaxation, 14 runs (spin-polarised): from 12 s (12 atoms, 80 k-points, 2 steps) to 5.2 min (24 atoms, 90 k-points, 20 steps) on 16 vCPUs (AMD EPYC), summing to 16 min.", "r²SCAN single point with band energies, 3 runs (12 atoms, 420 k-points, spin-polarised): from 32 s (bands at 5 k-points) to 56 s (bands at 199 k-points) on 16 vCPUs (AMD EPYC), summing to 2.1 min.", "r²SCAN single point with density of states (12 atoms, 90 k-points, 720-point k-mesh for the density of states, spin-polarised): 57 s on 16 vCPUs (AMD EPYC).", "r²SCAN+SOC single point with density of states (12 atoms, 90 k-points, 720-point k-mesh for the density of states): 5.7 min on 16 vCPUs (AMD EPYC).", "r²SCAN+SOC single point with band energies (12 atoms, 90 k-points, bands at 16 k-points): 37 s on 16 vCPUs (AMD EPYC).", "Together these used 13 vCPU-hours."]}}